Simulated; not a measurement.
{"formula": "La6NiOs2Br3", "space_group": "C2/m", "property": "Bader charges", "method": {"name": "r²SCAN+rVV10, with Bader's analysis of the density", "program": "our DFT code", "known_error": "In our tests on over 100 crystals, our DFT code's and VASP's mean charges of an element differed by 0.01 e in the median, and by about 0.3 e at most, in perchlorates, where our DFT code's match a calculation with all the electrons."}, "notes": ["A Bader charge is not an oxidation state: in a salt it's usually smaller, and in an alloy it also counts how the atoms share the space.", "Our own script averages the atoms' charges, and gives any maximum of the density on a bond between two like atoms of a non-metal or metalloid to those atoms.", "Electrons between the atoms, as in an electride, count as an atom's unless the density has a maximum there.", "The values leave out spin–orbit coupling."], "values": {"mean_charges_e": {"La": 1.33, "Ni": -1.47, "Os": -1.98, "Br": -0.84}, "mean_basin_volumes_Å3": {"La": 24.7, "Ni": 26.8, "Os": 32.2, "Br": 35.6}}, "structure": {"cell": {"a": 7.144, "b": 12.377, "c": 8.186, "beta": 106.95}, "sites": [["La", "4i", 0.2726, 0, 0.8021], ["La", "8j", 0.2349, 0.1691, 0.1974], ["Ni", "2a", 0, 0, 0], ["Os", "4g", 0, 0.3335, 0], ["Br", "2d", 0, 0.5, 0.5], ["Br", "4h", 0, 0.1679, 0.5]], "relaxed_in": "r²SCAN+rVV10", "starting_structure": "a calculated one from the Alexandria database"}, "ground_state": {"method": "r²SCAN+rVV10", "program": "our DFT code", "energy_above_hull_meV_per_atom": 0, "magnetic_order": "none"}, "run_times": {"this_property": ["Our DFT code, r²SCAN+rVV10 single point with Bader charges (12 atoms, 294 k-points): 39 s on 16 vCPUs (Intel Xeon)."]}}